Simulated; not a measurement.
{"formula": "U3O7F", "space_group": "Amm2", "property": "magnetic ordering temperature, exchange couplings and magnons", "method": {"name": "r²SCAN+U (U = 1 eV on uranium) fit to collinear orders' energies, with a classical Monte Carlo", "program": "The DFT code and UppASD 6.0.2", "known_error": "Our tests had too few crystals with such spins to give its error."}, "notes": ["The couplings are from the energies of collinear orders, with the relaxed crystal held. 22 runs were made, in cells of up to 44 atoms. The k-meshes have 18 to 36 points.", "The Curie–Weiss temperature is much rougher than an ordering temperature, and can have the wrong sign where couplings compete.", "With the same couplings, quantum spins S would have mean-field and Curie–Weiss temperatures (S + 1)/S times as large as these classical ones.", "With a U the couplings and magnons may still be too strong. Classical spins order too low, which can hide that in the temperature.", "An element's sites are numbered as they come in the structure.", "The remaining notes are on the crystal's structure and ground state.", "The ground state's moments on uranium are the spins alone, without the orbital moments that spin–orbit coupling brings. The real moments on uranium, and their order, may be quite different, or they may vanish.", "An order of f orbitals can distort a crystal far more here than it really does.", "In our tests on UO₂, CeO₂ and CeF₃, the gap in r²SCAN+U was about 1 to 3 eV too narrow (against the measured gaps in Chen and Kaltsoyannis, J. Phys. Chem. C 126, 11426, 2022; Lukens et al., Chemical Science, 2023; and Itoh et al., Journal of Luminescence, 2009).", "With spin–orbit coupling a gap in r²SCAN+U is usually too narrow, so it needn't be nearer the real one than the gap without.", "r²SCAN+U can choose the wrong magnetic order, or give one to a crystal that really has none."], "values": {"neel_temperature_K": null}, "structure": {"cell": {"a": 4.143, "b": 11.935, "c": 6.958}, "sites": [["U", "2a", 0, 0, 0], ["U", "4d", 0, 0.1941, 0.4978], ["O", "2b", 0.5, 0, 0.9992], ["O", "4d", 0, 0.1427, 0.1982], ["O", "4d", 0, 0.1513, 0.8199], ["O", "4e", 0.5, 0.1918, 0.5022], ["F", "2a", 0, 0, 0.5253]], "relaxed_in": "r²SCAN+U (U = 1 eV on uranium)", "starting_structure": "a calculated one, made by putting other elements into a structure from the Materials Project or the Crystallography Open Database and relaxing it with the learned potential PET-OMat"}, "ground_state": {"method": "r²SCAN+U", "program": "dft", "energy_above_hull_meV_per_atom": 0, "magnetic_order": "antiferromagnetic"}, "notes_on_the_results": {"notes": ["Because of the f moments of U, none of the figures below is given as a value.", "They are fitted to E = −Σ J e·e over pairs of unit vectors, so a positive J favours parallel spins. There are 16 couplings, out to 7.0 Å, which take in those of longer bonds. Of the couplings, 1 is too small to tell from none, and taken as none. The fit has no separate term for one bond within that reach, at 6.96 Å, so its coupling is either missing or taken in by others. The fit misses the energies by 0.00 meV per spin, where those energies span 12 meV per spin. The spins are U1 1.0 and U2 1.0 μB, by the orders' net moments. Spin–orbit coupling is left out, and the functional describes the f moments of U badly, so what follows may be far from the truth.", "The chief couplings in meV, each with the first atom's number of such neighbours and how their spins lie: U1–U2 −0.75 (2 at 3.65 Å, opposed), −0.74 (2 at 4.17 Å, opposed), −0.80 (2 at 4.19 Å, opposed), −0.01 (4 at 5.52 Å, parallel), +0.01 (4 at 5.88 Å, parallel), +0.03 (4 at 5.89 Å, parallel); U2–U2 +0.10 (2 at 3.73 Å, parallel), −4.44 (2 at 4.14 Å, opposed), −0.25 (1 at 4.63 Å, parallel), −0.02 (4 at 5.57 Å, opposed), −0.03 (2 at 6.91 Å, parallel), +0.01 (2 at 6.91 Å, parallel); U1–U1 −3.96 (2 at 4.14 Å, opposed), −0.10 (4 at 6.91 Å, parallel), −0.03 (2 at 6.96 Å, parallel).", "All of one atom's couplings add up to: U1 +12.2, U2 +11.2 meV. In such a sum each counts as positive where it favours this order. In the model, parallel spins lie 12 meV per spin above this order, with the structure held.", "In the model this order is stable against every small turn, so no spiral, canting or other order lies lower.", "In a classical Monte Carlo (UppASD) it orders at 26 K, against 45 K in mean field. The Curie–Weiss temperature is −46 K for these classical spins.", "Magnons, by UppASD's linear spin-wave theory without anisotropy: their band is 25 meV wide, and long waves travel at 13 km/s in the fastest direction and 4.1 in the slowest.", "The remaining notes are on the crystal's structure and ground state.", "The crystal's relaxation began in space group Cmmm with 11 atoms in the primitive cell, and didn't keep that symmetry."]}, "run_times": {"this_property": ["r²SCAN+U single point, 5 runs (22 atoms, 36 k-points, spin-polarised): 1.8 to 4.7 min each on 4 vCPUs (Intel Xeon), summing to 14 min.", "r²SCAN+U single point, 17 runs (spin-polarised): from 55 s to 4.3 min (both of those: 44 atoms, 18 k-points) on 16 vCPUs, summing to 35 min.", "UppASD, classical Heisenberg Monte Carlo temperature scan with the model's ground state and spin waves (6 spins and 70 couplings per cell, supercells of some thousands of spins): 19 s on 16 vCPUs (Intel Xeon).", "Together these used 10 vCPU-hours."]}}